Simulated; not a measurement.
{"formula": "Hf2TiP2", "space_group": "P4/mbm", "property": "relaxed structure and formation energy", "method": {"name": "r²SCAN", "program": "dft", "known_error": "On compounds other than oxides and halides in our tests, it missed measured formation enthalpies by 0.06 eV per atom and volumes by 1.6% on average. Its competing phases and elements may have used any of our builds. Put on one zero, their energies agreed within 0.13 meV per atom in nine of ten, but about one magnetic run in fifty ended in another state."}, "notes": ["A learned potential took the relaxation's first steps, and DFT finished it. No distortion of lower symmetry was looked for, except any that an order of spins or orbitals brings, so the crystal may be unstable against one.", "The values with spin–orbit coupling rest on a further run, with no atom moved. All the others leave it out.", "The hull is built from a list of measured and predicted phases of these elements, in the same method. Most of those were relaxed by a learned potential and then loosely by DFT, which in a few left the potential's cell as it was.", "In our tests the cohesive energies of 22 transition metals missed by 0.4 eV per atom on average, and a compound carries its elements' errors in proportion.", "The states at the Fermi level are averaged over about 0.1 eV.", "The formation energy is relative to hcp Hf, ω-Ti (lower in r²SCAN than its usual form) and black P (measured enthalpies usually start from red P or else from white P, which lies higher).", "Our list of phases has no other structure of this formula, so none was compared."], "values": {"formation_energy_eV_per_atom": -1.21, "energy_above_hull_meV_per_atom": 93, "cohesive_energy_eV_per_atom": 6.05, "band_gap_eV": 0.0, "states_at_fermi_level_per_eV_per_atom": 0.32, "unenhanced_sommerfeld_coefficient_mJ_per_K2_per_mol_of_atoms": 0.76, "density_g_per_cm3": 9.56, "volume_Å3_per_atom": 16.22, "magnetic_order": "none", "formation_energy_with_spin_orbit_eV_per_atom": -1.21, "band_gap_with_spin_orbit_eV": 0.0, "states_at_fermi_level_with_spin_orbit_per_eV_per_atom": 0.33, "dimensions_of_bonding": 3, "is_polar": false, "nearest_neighbours_Å": {"Hf–P": 2.59, "Ti–P": 2.59}, "neighbours": {"Hf": "6 P (2 at 2.59 and 4 at 2.73 Å), 4 Ti at 3.09 Å and 7 Hf (1 at 3.11, 4 at 3.56 and 2 at 3.59 Å) [distorted HfP₆ trigonal prism]", "Ti": "4 P at 2.59 Å and 8 Hf at 3.09 Å", "P": "6 Hf (2 at 2.59 and 4 at 2.73 Å), 2 Ti at 2.59 Å and 1 P at 2.68 Å"}, "shortest_distances_of_other_pairs_Å": {"Ti–Ti": 3.59}, "lowest_mixture_of_other_formulas": [{"formula": "HfTiP", "space_group": "Pnma", "share_of_atoms": 0.6, "formation_energy_eV_per_atom": -1.214, "structure_is_from": "OQMD"}, {"formula": "HfP", "space_group": "P6_3/mmc", "share_of_atoms": 0.4, "formation_energy_eV_per_atom": -1.437, "structure_is_from": "the Materials Project"}], "energy_above_that_mixture_meV_per_atom": 93}, "structure": {"cell": {"a": 6.721, "c": 3.592}, "sites": [["Hf", "4g", 0.1634, 0.6634, 0], ["Ti", "2b", 0, 0, 0.5], ["P", "4h", 0.3591, 0.8591, 0.5]], "relaxed_in": "r²SCAN", "before_relaxation": {"source": "a calculated one from the Alexandria database", "space_group": "P4/mbm", "cell": {"a": 6.728, "c": 3.605}, "sites": [["Hf", "4g", 0.1641, 0.6641, 0], ["Ti", "2b", 0, 0, 0.5], ["P", "4h", 0.3601, 0.8601, 0.5]]}}, "notes_on_the_results": {"notes": ["Through its 6 P, Hf shares faces with 3 Hf, edges with 6 Hf and 4 Ti, and corners with 8 Hf (Hf–P–Hf 144°) and 4 Ti. Through its 4 P, Ti shares edges with 8 Hf, and corners with 8 Hf and 4 Ti (Ti–P–Ti 133°).", "No lower state came from starting with parallel or opposed spins."]}, "run_times": {"relaxation_and_ground_state": ["The learned potential PET-MAD, first guess at the structure, which DFT may not use (10 atoms): 13 s on 4 vCPUs (AMD EPYC).", "r²SCAN single point, 9 runs: from 10 s (10 atoms, 72 k-points, spin-polarised) to 69 s (20 atoms, 96 k-points, spin-polarised, light settings) on 4 vCPUs, summing to 3.5 min.", "r²SCAN single point, 2 runs (20 atoms, 96 k-points, spin-polarised, light settings): 16 to 20 s each on 16 vCPUs (AMD EPYC).", "r²SCAN relaxation (10 atoms, 224 k-points, 5 steps): 17 s on 4 vCPUs (AMD EPYC).", "r²SCAN single point with band energies (10 atoms, 252 k-points, bands at 148 k-points): 8 s on 16 vCPUs (AMD EPYC).", "r²SCAN single point with density of states (10 atoms, 108 k-points, 864-point k-mesh for the density of states): 12 s on 4 vCPUs (AMD EPYC).", "r²SCAN+SOC single point with density of states (10 atoms, 108 k-points, 864-point k-mesh for the density of states): 18 s on 16 vCPUs (AMD EPYC).", "Together these used 33 vCPU-minutes."]}}